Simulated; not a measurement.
{"formula": "Ba5P4", "space_group": "Pnma", "property": "band gap", "method": {"name": "HSE06, without phonons or spin–orbit coupling, but for the values that name the coupling", "program": "dft", "known_error": "In our tests on 150 semiconductors to which it gave 1 to 4 eV, HSE06 missed the measured gap by 0.3 eV on average, and was up to about 1 eV too narrow in ionic ones."}, "notes": ["HSE06's band edges were sought on its k-mesh, at points where the ground state's bands lie at or near their edges, and where its own levels pointed to a narrower gap. So a place that symmetry doesn't fix is usually taken from those bands, and is only rough.", "Coordinates of k are in the reciprocal axes of the conventional cell."], "structure": {"cell": {"a": 8.346, "b": 16.501, "c": 8.432}, "sites": [["Ba", "4c", 0.2398, 0.25, 0.0075], ["Ba", "8d", 0.0618, 0.1012, 0.6721], ["Ba", "8d", 0.0991, 0.6041, 0.844], ["P", "4c", 0.1366, 0.25, 0.4154], ["P", "4c", 0.332, 0.25, 0.6071], ["P", "8d", 0.2416, 0.0521, 0.0139]], "relaxed_in": "r²SCAN+rVV10", "starting_structure": "a measured one from the Crystallography Open Database"}, "values": {"band_gap_eV": 1.56, "gap_type": "indirect", "valence_top_at": "Γ", "conduction_bottom_at": "near k = (0.47, 0, 0)", "least_direct_gap_eV": 1.72, "least_direct_gap_at": "Γ", "band_gap_with_spin_orbit_eV": 1.56}, "ground_state": {"method": "r²SCAN+rVV10", "program": "dft", "energy_above_hull_meV_per_atom": 0, "band_gap_eV": 1.16, "magnetic_order": "none"}, "notes_on_the_results": {"notes": ["Spin–orbit coupling doesn't change the gap in r²SCAN on this structure, and so is taken not to change HSE06's."]}, "run_times": {"this_property": ["HSE06 single point with band energies (36 atoms, 4 k-points, bands at 9 k-points): 72 s on 32 vCPUs (AMD EPYC).", "r²SCAN single point (36 atoms, 8 k-points): 40 s on 4 vCPUs (AMD EPYC).", "r²SCAN single point (36 atoms, 48 k-points): 26 s on 16 vCPUs (AMD EPYC).", "r²SCAN single point with band energies, 6 runs (36 atoms, 8 k-points): from 12 s (bands at 5 k-points) to 36 s (bands at 28 k-points) on 16 vCPUs (AMD EPYC), summing to 1.9 min.", "r²SCAN+SOC single point with band energies (36 atoms, 8 k-points, with a search for the band edges over many further k-points): 94 s on 16 vCPUs (AMD EPYC).", "Together these used 1.7 vCPU-hours.", "Of these, the runs added for a study of the band edges with spin–orbit coupling (methods run: r²SCAN, r²SCAN+SOC) used 65 vCPU-minutes.", "A calculation may also rest on runs that weren't added for it."]}}